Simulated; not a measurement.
{"formula": "HfCrRuGa", "space_group": "F-43m", "property": "magnetic moments under pressure", "method": {"name": "r²SCAN, from cells of slightly less and more volume with the shape and atoms relaxed, at 0 K", "program": "dft", "known_error": "In our tests of r²SCAN on three strongly magnetic metals, the net moment's fall with pressure was within 12% of the measured one in two of them, but three times too small in YFe₂, and in 29 crystals whose d ln m/d ln V was 1 or more, another meta-GGA found no magnetic order in half, and typically differed by a factor of two in the rest."}, "notes": ["The values leave out spin–orbit coupling.", "The remaining notes are on the crystal's structure and ground state.", "r²SCAN puts the magnetic metals Cr, Fe and Co too low in energy beside many of their compounds, so one that has been made can seem unstable, most of all where that element is among its competing phases.", "r²SCAN can give a metal moments that are too large, or that the real one lacks, and can choose the wrong order."], "values": {"log_moment_slope_with_log_volume": 0.83, "hydrostatic_bulk_modulus_GPa": 171}, "structure": {"cell": {"a": 6.263}, "sites": [["Hf", "4a", 0, 0, 0], ["Cr", "4c", 0.25, 0.25, 0.25], ["Ru", "4d", 0.75, 0.75, 0.75], ["Ga", "4b", 0.5, 0.5, 0.5]], "relaxed_in": "r²SCAN", "starting_structure": "a calculated one from the Open Quantum Materials Database"}, "ground_state": {"method": "r²SCAN", "program": "dft", "energy_above_hull_meV_per_atom": 41, "magnetic_order": "ferromagnetic"}, "notes_on_the_results": {"notes": ["With 2% less and more volume (steps of 0.02 in ln V), and the shape and atoms relaxed, in the same magnetic order, the pressure changes by +3.57 and −3.26 GPa, which is a bulk modulus of 171 GPa.", "The integral of the spin density's size, which is 1.04 μB per atom, changes by −1.64% when squeezed and by +1.70% when stretched, so d ln m/d ln V is 0.83. The net moment doesn't change."]}, "run_times": {"this_property": ["r²SCAN relaxation in a fixed cell, 3 runs (4 atoms, 15×15×15 k-mesh, spin-polarised, 1 step): 11 to 13 s each on 16 vCPUs (Intel Xeon), summing to 36 s."]}}